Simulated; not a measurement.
{"formula": "Hf2ZrTiN", "space_group": "P4/mmm", "property": "electric field gradients and quadrupole couplings", "method": {"name": "r²SCAN", "program": "dft", "known_error": "In our tests on 74 crystals, none a known magnet or with a U, 83 quadrupole couplings lay typically 10% from the measured ones, but small ones can be far off, and in four salts with nearly degenerate d orbitals Fe's Mössbauer splittings were mostly 1.6 to 3 times too large."}, "notes": ["The gradients are for atoms at rest. Vzz is the tensor's principal value of largest size. A coupling is the size of eQVzz/h, for the isotope's tabulated quadrupole moment Q (Stone, IAEA, INDC(NDS)-0833, 2021).", "Spin–orbit coupling is left out, which can move the gradients at and beside Hf. In our tests it moved some heavy elements' by next to nothing, and Bi's in Bi₂Se₃ by over half.", "The gradients are those of the magnetic state, whose order, uneven filling of the orbitals or slight distortion can give a site a gradient or an asymmetry that the structure's symmetry forbids. Where it makes a site's atoms differ, the largest is given. An NQR line leaves out the hyperfine field of that order, which would split it.", "The remaining notes are on the crystal's structure and ground state.", "r²SCAN can give a metal moments that are too large, or that the real one lacks, and can choose the wrong order."], "caution": "Some of these results are doubtful; see the notes after them.", "values": {"sites": {"Hf": {"Vzz_1e21_V_per_m2": -31.0, "asymmetry": 0.07, "isotope": "177Hf", "quadrupole_coupling_size_MHz": 2529, "highest_NQR_line_MHz": 542}, "Zr": {"Vzz_1e21_V_per_m2": -11.7, "asymmetry": 0.0, "isotope": "91Zr", "quadrupole_coupling_size_MHz": 49.8, "highest_NQR_line_MHz": 14.9}, "Ti": {"Vzz_1e21_V_per_m2": -0.76, "asymmetry": 0.0, "isotope": "49Ti", "quadrupole_coupling_size_MHz": 4.51, "highest_NQR_line_MHz": 0.967}, "N": {"Vzz_1e21_V_per_m2": 0.6, "asymmetry": 0.0, "Vzz_axis": "along c (towards a neighbouring Zr)", "isotope": "14N", "quadrupole_coupling_size_MHz": 0.298, "highest_NQR_line_MHz": 0.223}}}, "structure": {"cell": {"a": 4.425, "c": 4.549}, "sites": [["Hf", "2e", 0, 0.5, 0.5], ["Zr", "1a", 0, 0, 0], ["Ti", "1c", 0.5, 0.5, 0], ["N", "1b", 0, 0, 0.5]], "relaxed_in": "r²SCAN", "starting_structure": "a calculated one from the Alexandria database"}, "ground_state": {"method": "r²SCAN", "program": "dft", "energy_above_hull_meV_per_atom": 95, "magnetic_order": "antiferromagnetic"}, "notes_on_the_results": {"notes": ["By Löwdin's projections, N's p orbital along the axis of Vzz holds 1.39 electrons, and the two across it 1.42 each on average. These counts move charge from anions to cations, so they compare only between sites with like neighbours, and to about 0.03 electron. In our tests an imbalance of under 0.2 electron followed the gradient poorly.", "At Hf, Zr and Ti, a coarser mesh of k-points may change the gradient by up to a quarter, or by 0.04 × 10²¹ V/m² where it is small."]}, "run_times": {"this_property": ["r²SCAN single point with electric field gradients, 2 runs (10 atoms, spin-polarised): 50 s (10×10×10 k-mesh) and 70 s (13×13×13 k-mesh) on 16 vCPUs (Intel Xeon).", "r²SCAN single point (10 atoms, 8×8×8 k-mesh, spin-polarised): 18 s on 16 vCPUs (Intel Xeon).", "Together these used 37 vCPU-minutes."]}}